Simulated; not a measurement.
{"formula": "Rh2O3", "space_group": "R-3c", "property": "band gap under pressure", "method": {"name": "r²SCAN, from cells of slightly less and more volume with the shape and atoms relaxed, at 0 K", "program": "dft", "known_error": "In our tests of r²SCAN on nine mostly stiff crystals without moments, the gap's dE/d ln V was on average 1.0 eV from the measured one and its dE/dP 7 meV per GPa, though a soft crystal's error per GPa can be many times that."}, "notes": ["The remaining notes are on the crystal's structure and ground state.", "A real form can lie above another if it is made at high pressure or temperature. DFT can also misrank two forms, as r²SCAN puts rutile above anatase, and hcp Co above bcc."], "caution": "The crystal's structure or ground state is in some doubt; see the notes after the results.", "values": {"gap_slope_with_pressure_meV_per_GPa": 6.3, "gap_slope_with_log_volume_eV": -1.59, "least_direct_gap_slope_with_log_volume_eV": -1.6, "hydrostatic_bulk_modulus_GPa": 250}, "structure": {"cell": {"a": 5.139, "c": 13.878}, "sites": [["Rh", "12c", 0, 0, 0.151], ["O", "18e", 0.2998, 0, 0.25]], "relaxed_in": "r²SCAN", "starting_structure": "a calculated one from the Materials Project"}, "ground_state": {"method": "r²SCAN", "program": "dft", "energy_above_hull_meV_per_atom": 7, "band_gap_eV": 0.98, "magnetic_order": "none"}, "notes_on_the_results": {"notes": ["With 2% less and more volume (steps of 0.02 in ln V), and the shape and atoms relaxed, the pressure changes by +5.25 and −4.77 GPa, which is a bulk modulus of 250 GPa. Each 1% of volume changes a by 0.28% and c by 0.44%.", "The r²SCAN gap changes by +33 meV when squeezed and by −30 meV when stretched, so dE/d ln V is −1.59 eV and dE/dP is 6.3 meV per GPa.", "The least direct gap changes by +33 meV when squeezed and by −31 meV when stretched, so its dE/d ln V is −1.60 eV and its dE/dP is 6.4 meV per GPa.", "The remaining notes are on the crystal's structure and ground state.", "The crystal lies 7 meV per atom above another structure of this formula, one from the Materials Project in space group Pbca.", "In our tests on compounds of Rh, Ir, Pd, Pt or Au with oxygen or a halogen, so narrow a gap in r²SCAN was typically 45 to 65% narrower than HSE06's, which may itself be too wide."]}, "run_times": {"this_property": ["r²SCAN relaxation in a fixed cell, 5 runs (10 atoms, 432 k-points): from 7 s (2 steps) to 10 s (4 steps) on 16 vCPUs (AMD EPYC), summing to 38 s.", "r²SCAN single point with band energies, 3 runs (10 atoms): from 6 s (108 k-points, bands at 33 k-points) to 7 s (6×6×6 k-mesh, bands at 40 k-points) on 4 vCPUs (AMD EPYC), summing to 20 s.", "Together these used 11 vCPU-minutes."]}}